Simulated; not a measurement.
{"formula": "SrAu4ZnIn", "space_group": "I-4m2", "property": "optical response and colour of a metal", "method": {"name": "r²SCAN", "program": "dft", "known_error": "In our tests on 21 metals, its reflectance near 633 nm missed the measured one by 4 percentage points in the median, but by 19 to 28 in copper, TiN and AuAl₂, and in an earlier test by 38 in VN."}, "notes": ["The spectrum is that of independent particles, without local fields or spin–orbit coupling. The free electrons' damping isn't calculated, but taken as 0.1 eV. The transitions between bands are smeared by 0.1 eV, and their lifetimes, which would smooth peaks and dips, are left out.", "A reflectance is a flat surface's at normal incidence, and the colour is that of its mirror reflection in daylight. They and ε are means over polarisations. The film is free-standing and has that mean ε, and the sunlight is AM1.5G. The sphere is far smaller than the wavelength, and a value for a range is a mean over photon energy. The dip is the lowest clear local minimum from 390 to 750 nm, and its place is only rough.", "r²SCAN puts the filled d bands of Au too high, so any transitions from them begin too low, in a true metal by some tenths of an eV.", "The lowest plasmon is taken as the first energy at which ε₁ rises through zero with an ε₂ under 2, or under 5 if that zero is sharp. The strongest peak of energy loss can lie far higher. Over 8 eV ε₁ often grazes zero, so the plasmon can be many eV wide, and another zero could have counted. Its energy hasn't been tested against measurement."], "values": {"unscreened_plasma_energy_of_free_electrons_eV": 5.4, "least_unscreened_plasma_energy_over_polarisations_eV": 5.32, "polarisation_of_plasmon_and_onset": "none, as they are those of the mean ε", "lowest_plasmon_eV": 9.82, "interband_onset_eV": null, "reflectance_percent": {"450 nm": 64, "550 nm": 69, "633 nm": 68, "650 nm": 68}, "permittivity_at_633_nm": {"ε1": -13, "ε2": 21}, "dip_in_reflectance": {"wavelength_nm": 740, "reflectance_percent": 65}, "interband_ε2": {"0.5 eV": 52, "0.75 eV": 68, "1 eV": 40, "1.25 eV": 32, "1.5 eV": 26, "2 eV": 20, "3 eV": 7.7, "5 eV": 4.0}, "plasmonic_quality_−ε1/ε2_at_633_nm": 0.63, "colour_CIELAB": {"L*": 86, "a*": -3, "b*": 4, "C*": 5}, "sunlight_absorbed_by_an_opaque_piece_percent": 31, "daylight_through_a_10_nm_film_percent": 22, "width_of_hyperbolic_range_eV": 0.0, "absorption_of_a_small_sphere_in_water_um2_per_um3": {"400 to 700 nm": 18, "700 to 1350 nm": 4.3}, "mean_interband_ε2_from_800_to_2500_nm": 45}, "structure": {"cell": {"a": 7.157, "c": 5.527}, "sites": [["Sr", "2a", 0, 0, 0], ["Au", "8g", 0.3042, 0.3042, 0], ["Zn", "2c", 0, 0.5, 0.25], ["In", "2d", 0, 0.5, 0.75]], "relaxed_in": "r²SCAN", "starting_structure": "a calculated one, made by putting other elements into a structure from the Materials Project or the Crystallography Open Database and relaxing it with the learned potential PET-OMat"}, "ground_state": {"method": "r²SCAN", "program": "dft", "energy_above_hull_meV_per_atom": 30, "magnetic_order": "none"}, "notes_on_the_results": {"notes": ["The free electrons' plasma energy is 5.40 eV (5.3 across c and 5.6 along c). The mean ε₁ first rises through zero at 9.12 eV, but with an ε₂ of 2.0 that is too damped to count as a plasmon. With such a loss a zero counts only if its width is under a fifth of its energy, and this one's width is 3.07 eV. The lowest zero that is sharp, or has little loss, is the plasmon at 9.82 eV.", "Up to 8 eV, the mean ε₂ of the transitions between bands has a local peak of 76 at 0.7 eV. It is already over 1 at 0.3 eV, the lowest energy that is looked at, so no onset is given. A clear window, in which it stays under 1 just above the plasmon, is looked for only where the plasmon lies under 5 eV.", "At 633 nm, by axis, ε is −18 + 22i across c and −3.4 + 19i along c. Depending on the polarisation, it reflects 73% across c and 56% along c, a contrast of 17 points.", "The absorption of a small sphere of it in water has no strong, clear peak between 0.5 and 5 eV, but rises to 117 μm² per μm³ by 5 eV. The sphere's plasmon needs ε₁ near −3.5 and a small ε₂.", "From 6.75 eV to 6.95 eV, ε₁ is negative for one polarisation and positive for another. But to count as hyperbolic it has to be larger in size than ε₂ in both, and no such range is 0.05 eV wide. Within that stretch it comes nearest at 6.88 eV, where ε is 0.12 + 3.4i across c and −0.37 + 3.4i along c."]}, "run_times": {"this_property": ["r²SCAN single point with independent-particle optics (7 atoms, 8×8×8 k-mesh, 105 bands, k·p interpolation between the k-points): 97 s on 4 vCPUs (AMD EPYC)."]}}